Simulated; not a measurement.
{"formula": "NiAuF", "space_group": "Pmn2_1", "property": "electric field gradients and quadrupole couplings", "method": {"name": "r²SCAN", "program": "our DFT code", "known_error": "These runs use our DFT code's usual PAW data, as the ground state did."}, "notes": ["The gradients are for atoms at rest. Vzz is the tensor's principal value of largest size. A coupling is the size of eQVzz/h, for the isotope's tabulated quadrupole moment Q (Stone, IAEA, INDC(NDS)-0833, 2021).", "Spin–orbit coupling is left out, which can move the gradients at and beside Au. In our tests it moved some heavy elements' by next to nothing, and Bi's in Bi₂Se₃ by over half.", "The gradients are those of the magnetic state, whose order, uneven filling of the orbitals or slight distortion can give a site a gradient or an asymmetry that the structure's symmetry forbids. Where it makes a site's atoms differ, the largest is given. An NQR line leaves out the hyperfine field of that order, which would split it.", "The remaining notes are on the crystal's structure and ground state.", "Without a U, r²SCAN can turn an insulating oxide or halide with moments into a metal.", "r²SCAN can give a metal moments that are too large, or that the real one lacks, and can choose the wrong order."], "caution": "Some of these results are doubtful; see the notes after them.", "values": {"sites": {"Ni": {"Vzz_1e21_V_per_m2": 5.03, "asymmetry": 0.52, "isotope": "61Ni", "quadrupole_coupling_size_MHz": 19.7, "highest_NQR_line_MHz": 10.3}, "Au": {"Vzz_1e21_V_per_m2": 23.5, "asymmetry": 0.23, "Vzz_axis": "at 73° to its shortest bond (to Ni)", "isotope": "197Au", "quadrupole_coupling_size_MHz": 311, "highest_NQR_line_MHz": 157}, "F": {"Vzz_1e21_V_per_m2": -9.32, "asymmetry": 0.97}}}, "structure": {"cell": {"a": 2.846, "b": 6.611, "c": 4.603}, "sites": [["Ni", "2a", 0, 0.1862, 0], ["Au", "2a", 0, 0.5701, 0.1838], ["F", "2a", 0, 0.9452, 0.7409]], "relaxed_in": "r²SCAN", "starting_structure": "a calculated one from the Alexandria database"}, "ground_state": {"method": "r²SCAN", "program": "our DFT code", "energy_above_hull_meV_per_atom": 266, "magnetic_order": "antiferromagnetic"}, "notes_on_the_results": {"notes": ["By Löwdin's projections in our DFT code, Au's d orbitals hold 9.74 electrons, and dxy + dx²−y² − (dxz + dyz)/2 − dz² is −0.05, with z along the axis of Vzz. These counts move charge from anions to cations, so they compare only between sites with like neighbours, and to about 0.03 electron. A positive imbalance makes Vzz more positive, but uneven p orbitals, which aren't counted, often outweigh it.", "The gradient at Au is less sure than the known error says. Those of linear gold(I) were 11 to 38% too small, and those of square-planar gold(III) up to 1.9 mm/s off, most of all where the measured one is near zero.", "The gradient at Ni is less sure than the known error says. In our repeats of gradients over 0.3 × 10²¹ V/m² that passed our other checks, our DFT code's and VASP's sizes differed by over a quarter at 17 of 48 sites of Ni, against 4% of the sites of most other elements.", "At Ni and F, a coarser mesh of k-points may change the gradient by up to a quarter, or by 0.04 × 10²¹ V/m² where it is small.", "Where the asymmetry is near 1, Vzz's sign and axis say little."]}, "run_times": {"this_property": ["Our DFT code, r²SCAN single point with electric field gradients (6 atoms, 4,446 k-points, spin-polarised): 94 s on 16 vCPUs (Intel Xeon).", "Our DFT code, r²SCAN single point with electric field gradients on a coarser k-mesh as a check (6 atoms, 2,100 k-points, spin-polarised): 9.1 min on 4 vCPUs (Intel Xeon).", "Our DFT code, r²SCAN single point (6 atoms, 1,040 k-points, spin-polarised): 80 s on 16 vCPUs (AMD EPYC).", "Together these used 83 vCPU-minutes."]}}